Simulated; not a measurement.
{"formula": "CeP7", "space_group": "P2_1/c", "property": "electric field gradients and quadrupole couplings", "method": {"name": "r²SCAN", "program": "dft", "known_error": "In our tests on 74 crystals, none a known magnet or with a U, 83 quadrupole couplings lay typically 10% from the measured ones, but small ones can be far off, and in four salts with nearly degenerate d orbitals Fe's Mössbauer splittings were mostly 1.6 to 3 times too large."}, "notes": ["The gradients are for atoms at rest. Vzz is the tensor's principal value of largest size. A site's number counts its element's sites in the structure's order.", "Spin–orbit coupling is left out, which can move the gradients at and beside Ce. In our tests it moved some heavy elements' by next to nothing, and Bi's in Bi₂Se₃ by over half.", "The remaining notes are on the crystal's structure and ground state.", "r²SCAN leaves the 4f electron of trivalent Ce at the Fermi level, which can make an insulator a metal. A partly filled 4f shell has several states in r²SCAN, and a calculation can end in one that is up to 0.1 eV per atom above the lowest.", "In our tests on intermetallic compounds and pnictides of trivalent Ce, HSE06 narrowed the gap in over a third, and widened it in most others. So the gap in r²SCAN can be too wide as well as too narrow.", "r²SCAN can choose the wrong magnetic order, or give one to a crystal that really has none."], "caution": "The crystal's structure or ground state is in some doubt; see the notes after the results.", "structure": {"cell": {"a": 6.973, "b": 11.689, "c": 10.275, "beta": 129.39}, "sites": [["Ce", "4e", 0.1137, 0.1518, 0.2158], ["P", "4e", 0.1634, 0.0119, 0.5077], ["P", "4e", 0.2635, 0.5993, 0.6773], ["P", "4e", 0.2858, 0.7197, 0.2499], ["P", "4e", 0.2985, 0.6618, 0.0497], ["P", "4e", 0.3116, 0.0341, 0.9088], ["P", "4e", 0.3134, 0.1899, 0.0276], ["P", "4e", 0.362, 0.1139, 0.7377]], "relaxed_in": "r²SCAN", "starting_structure": "a guess, made by putting other elements into another crystal's structure, and relaxing or resizing it with learned potentials"}, "values": {"sites": {"Ce": {"Vzz_1e21_V_per_m2": null}, "P1": {"Vzz_1e21_V_per_m2": -7.72, "asymmetry": 0.16, "Vzz_axis": "at 58° to its shortest bond (to P)"}, "P2": {"Vzz_1e21_V_per_m2": -11.8, "asymmetry": 0.59, "Vzz_axis": "at 89° to its shortest bond (to P)"}, "P3": {"Vzz_1e21_V_per_m2": -7.96, "asymmetry": 0.19, "Vzz_axis": "at 57° to its shortest bond (to P)"}, "P4": {"Vzz_1e21_V_per_m2": -10.0, "asymmetry": 0.77, "Vzz_axis": "at 86° to its shortest bond (to P)"}, "P5": {"Vzz_1e21_V_per_m2": -7.56, "asymmetry": 0.22, "Vzz_axis": "at 60° to its shortest bond (to P)"}, "P6": {"Vzz_1e21_V_per_m2": -11.2, "asymmetry": 0.67, "Vzz_axis": "at 89° to its shortest bond (to P)"}, "P7": {"Vzz_1e21_V_per_m2": -8.15, "asymmetry": 0.2, "Vzz_axis": "at 64° to its shortest bond (to P)"}}}, "ground_state": {"method": "r²SCAN", "program": "dft", "energy_above_hull_meV_per_atom": 0, "magnetic_order": "ferrimagnetic"}, "notes_on_the_results": {"notes": ["In 10²¹ V/m², Vzz comes out as +5.8 (asymmetry 0.78) at Ce. That isn't given as a value, since the f shell may be partly filled, and this calculation can't be relied on for which of its orbitals are filled.", "By Löwdin's projections, P2's p orbital along the axis of Vzz holds 1.54 electrons, and the two across it 1.02 each on average; P4's p orbital along the axis of Vzz holds 1.49 electrons, and the two across it 1.04 each on average; P6's p orbital along the axis of Vzz holds 1.51 electrons, and the two across it 1.04 each on average. These counts move charge from anions to cations, so they compare only between sites with like neighbours, and to about 0.03 electron. In our tests such counts followed large changes of a gradient, but not always those of about 10%.", "The gradients are those of the magnetic state, whose order, uneven filling of the orbitals or slight distortion can give a site a gradient or an asymmetry that the structure's symmetry forbids. Where it makes a site's atoms differ, the largest is given. Vzz runs from +5.26 to +5.80 at Ce.", "The remaining notes are on the crystal's structure and ground state.", "Learned potentials relaxed some other structures of this formula and put them higher, and DFT didn't calculate them, so one may still be lower."]}, "run_times": {"this_property": ["r²SCAN single point with electric field gradients, with its SCF unconverged (64 atoms, 32 k-points, spin-polarised): 23 min on 16 vCPUs (Intel Xeon).", "r²SCAN single point with electric field gradients (64 atoms, 32 k-points, spin-polarised): 30 min on 32 vCPUs (Intel Xeon).", "r²SCAN single point, with its SCF unconverged (64 atoms, 32 k-points, spin-polarised): 17 min on 16 vCPUs (Intel Xeon).", "r²SCAN single point (64 atoms, 32 k-points, spin-polarised): 29 min on 32 vCPUs (Intel Xeon).", "Together these used 42 vCPU-hours."]}}